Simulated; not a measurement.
{"formula": "MgZnSe2", "space_group": "Pna2_1", "property": "Seebeck coefficient against doping and temperature", "of": {"carriers": "electrons"}, "method": {"name": "Boltzmann equation at a constant relaxation time, on r²SCAN's bands with spin–orbit coupling and without rVV10", "program": "The DFT code and BoltzTraP2 26.3.1", "known_error": "In our only tests with gaps over 1 eV in r²SCAN, on three oxides and TiCoSb, whose gaps reach 2.2 eV, it fell short of all 14 measured coefficients, typically by a third. Our checks add no k-points between the lines that a note describes, so a value can occasionally be off by several times what they show, above all where many bands cross near an edge, as in a supercell."}, "notes": ["Each mass is that of one parabolic band with as many electrons and the same conductivity or Seebeck coefficient.", "The values without an axis are for grains of all orientations side by side.", "While one sign of carrier conducts, the coefficient depends on how the relaxation time changes with energy, and not on its length. The second set of values has scattering in proportion to the density of states, which in doped crystals missed measurements by more, nearly always falling short, and sometimes had the wrong sign.", "The highest power factor is sought among the dopings of 10¹⁷ to 10²¹ per cm³ that give the coefficient the carriers' own sign, and leave the Fermi level within 0.5 eV of the gap.", "Doping only moves the Fermi level in the static crystal's bands, which is crude at 10²¹ per cm³. Phonon drag and polarons are left out, and whether the crystal can be so doped or so heated isn't calculated.", "The remaining notes are on the crystal's structure and ground state.", "The gap in r²SCAN+rVV10 is typically 20 to 30% too narrow, by our tests."], "values": {"net_doping_per_cm3": [1e+18, 1e+19, 1e+20, 1e+21], "seebeck_coefficient_microvolt_per_K": {"300 K": [-277, -109, -28, null], "600 K": [-367, -181, -56, null], "900 K": [-422, -230, -82, null]}, "seebeck_coefficient_with_scattering_by_density_of_states_microvolt_per_K": {"300 K": [-231, -75, -11, null], "600 K": [-316, -135, -24, null], "900 K": [-367, -178, -39, null]}, "seebeck_coefficient_by_axis_microvolt_per_K": {"a": {"300 K": [-276, -109, -28, null], "600 K": [-367, -181, -55, null], "900 K": [-421, -230, -81, null]}, "b": {"300 K": [null, -109, -28, null], "600 K": [-367, -181, -56, null], "900 K": [-422, -230, -82, null]}, "c": {"300 K": [-277, -109, -28, null], "600 K": [-367, -181, -56, null], "900 K": [-422, -231, -83, null]}}, "conductivity_over_relaxation_time_1e18_per_ohm_m_s": {"300 K": [0.15, 1.4, 12, null], "600 K": [0.14, 1.4, 11, null], "900 K": [0.13, 1.3, 11, null]}, "conductivity_over_relaxation_time_by_axis_1e18_per_ohm_m_s": {"a": {"300 K": [0.14, 1.4, 11, null], "600 K": [0.14, 1.3, 11, null], "900 K": [0.13, 1.3, 11, null]}, "b": {"300 K": [null, 1.4, 11, null], "600 K": [0.14, 1.3, 11, null], "900 K": [0.13, 1.3, 11, null]}, "c": {"300 K": [0.16, 1.5, 12, null], "600 K": [0.15, 1.5, 12, null], "900 K": [0.14, 1.4, 12, null]}}, "fermi_level_above_the_conduction_band_bottom_eV": {"300 K": [-0.01, 0.08, 0.37, null], "600 K": [-0.09, 0.06, 0.36, null], "900 K": [-0.19, 0.01, 0.35, null]}, "conductivity_mass_in_electron_masses": {"300 K": [0.19, 0.2, 0.24, null], "600 K": [0.2, 0.21, 0.25, null], "900 K": [0.21, 0.22, 0.25, null]}, "seebeck_mass_in_electron_masses": {"300 K": [0.18, 0.19, 0.2, null], "600 K": [0.19, 0.19, 0.2, null], "900 K": [0.19, 0.19, 0.21, null]}, "highest_power_factor_over_relaxation_time_1e10_W_per_m_K2_s": {"300 K": 1.7, "600 K": 4.8, "900 K": 8.5}, "doping_at_that_power_factor_per_cm3": {"300 K": 7e+18, "600 K": 2e+19, "900 K": 4e+19}, "seebeck_coefficient_at_that_power_factor_microvolt_per_K": {"300 K": -130, "600 K": -136, "900 K": -139}, "gap_of_these_bands_eV": 2.59}, "structure": {"cell": {"a": 7.081, "b": 8.201, "c": 6.677}, "sites": [["Mg", "4a", 0.0867, 0.1235, 0], ["Zn", "4a", 0.0802, 0.6258, 0.0021], ["Se", "4a", 0.0743, 0.6182, 0.3691], ["Se", "4a", 0.0912, 0.1324, 0.3847]], "relaxed_in": "r²SCAN+rVV10", "starting_structure": "a calculated one from the Alexandria database"}, "ground_state": {"method": "r²SCAN+rVV10", "program": "dft", "energy_above_hull_meV_per_atom": 24, "magnetic_order": "none"}, "notes_on_the_results": {"notes": ["The bands have a gap of 2.59 eV, against a gap of 2.71 eV without spin–orbit coupling.", "Within 0.3 eV of their bottom, the conduction bands have minima at Γ (one valley).", "The sums count the calculated bands' states within 1.2 eV of the band edges, with BoltzTraP2's limit on the Fermi function's argument (fd._FD_XMAX) set to 60. For the second set, our script finds the mean squared velocity at each energy in bins of 0.005 meV, on up to eight randomly shifted k-meshes.", "BoltzTraP2 interpolated the bands from 308 k-points that symmetry leaves distinct, and misses further points near the edges by about 1 meV. The crystal's lattice planes lie up to 8.2 Å apart, so each k-point near a band edge was put on a line of 12 across the zone, at right angles to those planes. As a check, the sums were repeated with lines of half as many, and with a Fourier series that is smoother from one line to the next, each time with other random shifts. That changes the given tables of Seebeck coefficients and conductivities by 4% or less, with a coefficient's size taken as at least 86 μV/K and at most 500. Any that it changes by over 5%, or doesn't give, is null, as is an axis's coefficient wherever its conductivity is. So is any mass or power factor that rests on one, or itself changes by over 10%, or whose best doping isn't settled.", "A Seebeck coefficient is also null where the Fermi level would lie over 0.5 eV beyond the gap, which wasn't calculated."]}, "run_times": {"this_property": ["r²SCAN single point, 2 runs (16 atoms): 19 s (36 k-points) and 34 s (96 k-points) on 4 vCPUs (AMD EPYC).", "r²SCAN single point with band energies (16 atoms, 36 k-points, bands at 72 k-points): 19 s on 16 vCPUs (AMD EPYC).", "r²SCAN single point with band energies (16 atoms, 36 k-points, bands at 5 k-points): 22 s on 4 vCPUs (AMD EPYC).", "r²SCAN+SOC single point with band energies, 4 runs (16 atoms, 36 k-points): from 45 s (bands at 4 k-points) to 97 s (bands at 61 k-points) on 16 vCPUs (Intel Xeon), summing to 4.6 min.", "r²SCAN+SOC single point with band energies, 2 runs (16 atoms, 36 k-points, bands at 107 k-points): 3.8 to 4.6 min each on 16 vCPUs (Intel Xeon).", "BoltzTraP2, band interpolation and Boltzmann transport, 3 runs (16 atoms, 26 bands): from 33 s to 43 s (both of those: 308 irreducible k-points) on 4 vCPUs (Intel Xeon), summing to 1.9 min.", "BoltzTraP2, band interpolation and search for valleys (16 atoms, 26 bands, 100 irreducible k-points): 7 s on 4 vCPUs (AMD EPYC).", "Together these used 3.7 vCPU-hours."]}}